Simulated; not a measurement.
{"formula": "ZrCuIn", "space_group": "P-62m", "property": "optical response and colour of a metal", "method": {"name": "r²SCAN", "program": "dft", "known_error": "In our tests on 21 metals, its reflectance near 633 nm missed the measured one by 4 percentage points in the median, but by 19 to 28 in copper, TiN and AuAl₂, and in an earlier test by 38 in VN."}, "notes": ["The spectrum is that of independent particles, without local fields or spin–orbit coupling. The free electrons' damping isn't calculated, but taken as 0.1 eV. The transitions between bands are smeared by 0.1 eV, and their lifetimes, which would smooth peaks and dips, are left out.", "A reflectance is a flat surface's at normal incidence, and the colour is that of its mirror reflection in daylight. They and ε are means over polarisations. The film is free-standing and has that mean ε, and the sunlight is AM1.5G. The sphere is far smaller than the wavelength, and a value for a range is a mean over photon energy.", "r²SCAN puts the filled d bands of Cu too high, so any transitions from them begin too low, in a true metal by some tenths of an eV.", "The lowest plasmon is taken as the first energy at which ε₁ rises through zero with an ε₂ under 2, or under 5 if that zero is sharp. The strongest peak of energy loss can lie far higher. Over 8 eV ε₁ often grazes zero, so the plasmon can be many eV wide, and another zero could have counted. Its energy hasn't been tested against measurement."], "structure": {"cell": {"a": 6.896, "c": 4.026}, "sites": [["Zr", "3f", 0.4151, 0, 0], ["Cu", "1a", 0, 0, 0], ["Cu", "2d", "1/3", "2/3", 0.5], ["In", "3g", 0.7439, 0, 0.5]], "relaxed_in": "r²SCAN", "starting_structure": "a calculated one from the Alexandria database"}, "values": {"unscreened_plasma_energy_of_free_electrons_eV": 1.48, "least_unscreened_plasma_energy_over_polarisations_eV": 1.37, "polarisation_of_plasmon_and_onset": "along c", "lowest_plasmon_eV": 14.09, "interband_onset_eV": null, "reflectance_percent": {"450 nm": 52, "550 nm": 52, "633 nm": 53, "650 nm": 53}, "permittivity_at_633_nm": {"ε1": 3.4, "ε2": 22}, "interband_ε2": {"0.5 eV": 56, "0.75 eV": 40, "1 eV": 37, "1.25 eV": 37, "1.5 eV": 26, "2 eV": 21, "3 eV": 12, "5 eV": 12}, "colour_CIELAB": {"L*": 77, "a*": 0, "b*": 1, "C*": 1}, "sunlight_absorbed_by_an_opaque_piece_percent": 45, "daylight_through_a_10_nm_film_percent": 22, "width_of_hyperbolic_range_eV": 0.0, "absorption_of_a_small_sphere_in_water_um2_per_um3": {"400 to 700 nm": 15, "700 to 1350 nm": 4.6}, "mean_interband_ε2_from_800_to_2500_nm": 39}, "ground_state": {"method": "r²SCAN", "program": "dft", "energy_above_hull_meV_per_atom": 17, "magnetic_order": "none"}, "notes_on_the_results": {"notes": ["The free electrons' plasma energy is 1.48 eV (1.4 across c and 1.7 along c). The plasmon is given for light polarised along c, where the crystal conducts best. That polarisation's ε₁ first rises through zero at 0.72 eV, but with an ε₂ of 32 that is too damped to count as a plasmon. The lowest zero that is sharp, or has little loss, is the plasmon at 14.09 eV.", "Up to 8 eV, the mean ε₂ of the transitions between bands has a local peak of 15 at 4.6 eV. For light polarised along c, the ε₂ of the transitions between bands is already over 1 at 0.3 eV, the lowest energy that is looked at, so no onset is given. A clear window, in which it stays under 1 just above the plasmon, is looked for only where the plasmon lies under 5 eV.", "Between 0.5 and 5 eV, a small sphere of it in water absorbs with its most prominent peak at 3.28 eV, where its cross-section for each volume is 32 μm² per μm³ and ε is −0.66 + 8.9i for the polarisation that absorbs most. By 5 eV that cross-section has risen further, to 44. The sphere's plasmon needs ε₁ near −3.5 and a small ε₂.", "From 2.84 eV to 3.31 eV, ε₁ is negative for one polarisation and positive for another, and that is the widest of several such stretches. But to count as hyperbolic it has to be larger in size than ε₂ in both, and no such range is 0.05 eV wide. Within that stretch it comes nearest at 3.11 eV, where ε is −2.6 + 11i across c and 2.1 + 9.1i along c.", "The remaining notes are on the crystal's structure and ground state.", "Another structure of this formula, one built by analogy with a form of ZrAuIn, in space group F-43m, lies 11 meV per atom below the crystal."]}, "run_times": {"this_property": ["r²SCAN single point with independent-particle optics (9 atoms, 539 k-points, 131 bands, k·p interpolation between the k-points): 92 s on 4 vCPUs (Intel Xeon)."]}}